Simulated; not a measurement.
{"formula": "Hf3Pt3Sb4", "space_group": "I-43d", "property": "orbital make-up of the electronic states", "method": {"name": "r²SCAN, with Löwdin's projections of the states", "program": "our DFT code", "known_error": "In our tests on 61 crystals, our DFT code and VASP agreed within 0.05 eV on a centre and 1 point on a share nine times in ten, but another choice of orbitals often changes a share by 10 to 60% of itself, and typically moves a centre by 0.1 eV, or by 0.3 for an early metal's d and 0.7 for a metal's p."}, "notes": ["Our DFT code projects the states on free atoms' orbitals, made orthogonal by Löwdin's method, and our own script averages over energy, so counts and shares are approximate.", "A shell's centre is the mean energy of the middle 80% of its filled states, over all its element's atoms, and its marks are the means around their 10% and 90% points. Its count includes its share of the bonds, so a formally empty shell has one too.", "Energies are from the valence-band top, and states are counted down to −12 eV, or −17 for Hf 5d, Sb 5s and Sb 5p. A shell may have gaps between its marks, so its centre is a mean and needn't be a level. Weight in a distant band can pull a mark far out, and the centre too.", "The shares of the highest filled and the lowest empty state are means over any states that are degenerate with them. Those within 0.3 eV can differ, since a flatter band nearby can outweigh that state.", "The rest of the states lies in shells that aren't named, such as most elements' outer s, or in no orbital, as between the atoms. Most metals' empty p shells aren't projected on, so their neighbours' counts and shares take in part of that weight.", "These states are calculated without spin–orbit coupling, which would split Hf 5d, Pt 5d and Sb 5p."], "caution": "The crystal's structure or ground state is in some doubt; see the notes after the results.", "values": {"filled_shells": {"Hf 5d": {"electrons_per_atom": 2.9, "centre_eV": -2.53, "lower_mark_eV": -7.1, "upper_mark_eV": -0.4}, "Pt 5d": {"electrons_per_atom": 9.0, "centre_eV": -4.05, "lower_mark_eV": -5.7, "upper_mark_eV": -2.0}, "Sb 5s": {"electrons_per_atom": 1.6, "centre_eV": -9.63, "lower_mark_eV": -11.4, "upper_mark_eV": -3.4}, "Sb 5p": {"electrons_per_atom": 3.6, "centre_eV": -3.42, "lower_mark_eV": -6.6, "upper_mark_eV": -0.5}}, "shares_within_0.3_eV_of_the_valence_band_top_percent": {"Sb 5p": 42, "Hf 5d": 36, "Pt 5d": 12, "Sb 5s": 2, "the rest": 8}, "shares_within_0.3_eV_of_the_conduction_band_bottom_percent": {"Hf 5d": 55, "Pt 5d": 14, "Sb 5p": 12, "Sb 5s": 3, "the rest": 17}, "shares_of_the_highest_filled_state_percent": {"Sb 5p": 51, "Hf 5d": 28, "Pt 5d": 14, "the rest": 6}, "shares_of_the_lowest_empty_state_percent": {"Hf 5d": 52, "Pt 5d": 21, "Sb 5p": 16, "the rest": 12}}, "structure": {"cell": {"a": 9.402}, "sites": [["Hf", "12a", 0.375, 0, 0.25], ["Pt", "12b", 0.875, 0, 0.25], ["Sb", "16c", 0.0915, 0.0915, 0.0915]], "relaxed_in": "r²SCAN", "starting_structure": "a calculated one from the Open Quantum Materials Database"}, "ground_state": {"method": "r²SCAN", "program": "our DFT code", "energy_above_hull_meV_per_atom": 100, "magnetic_order": "none"}, "notes_on_the_results": {"notes": ["The remaining notes are on the crystal's structure and ground state.", "Without spin–orbit coupling, a narrow gap in r²SCAN of a compound of Sb, Te, Hg or Tl can be too wide as well as too narrow."]}, "run_times": {"this_property": ["Our DFT code, r²SCAN single point with density of states (20 atoms, 5×5×5 k-mesh, 9×9×9 k-mesh for the density of states): 2.0 min on 16 vCPUs (Intel Xeon)."]}}